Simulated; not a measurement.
{"step": "CHNH2* → NH2* + CH*", "face": "TiSi(210)", "about": "Part of a network of reactions for the thermal atomic layer deposition of TiSi on itself. The slab was cut from the crystal at rev-vdW-DF2's lattice (a = 6.520, b = 3.632, c = 4.994 Å), and is 8.2 Å thick, with its lowest 56% of atoms held and Si outermost. In rev-vdW-DF2 it had the lowest surface energy of 38 endings of 9 low-index faces that aren't polar, each in its smallest cell, at chemical potentials midway between those of the film's equilibria with its two neighbouring solids. In rev-vdW-DF2's tests of this slab with Cl, CO and an adatom, a finer k-mesh than the energies' moved an energy of adsorption by up to 0.005 eV (0.3%), a wider cell (where the site was the same) by 0.006 eV (0.4%), and more held layers by 0.03 eV (1.6%), where the percentages are of those energies' mean size.", "method": "Plane-wave PAW DFT in our DFT code. rev-vdW-DF2 made the structures and vibrations, from starts that learned potentials proposed, and r²SCAN+rVV10, optB88-vdW and RPBE are single points on those structures. optB88-vdW is close kin to rev-vdW-DF2, so their agreement shows little, and RPBE has no dispersion, so it binds large fragments too weakly. A star marks what is adsorbed. Each fragment is alone in its cell on a clean face, where a film that grows is crowded and rough. Energies are electronic, with no zero-point energy unless they say so. The slab is Ti32Si32, with its lowest 36 atoms held, in a cell of 0.97 nm² by 25 Å, with a dipole correction. Its k-mesh is 2×2 shifted for structures and 3×3 shifted for energies, which are extrapolated from a Gaussian smearing of 0.2 eV. Each energy had a search for lower electronic states. rev-vdW-DF2's also tested for a magnet, and the other methods have spin only where it found one. Wavenumbers are with the slab held still, so by the reduced mass the stretch of a bond to one of its atoms is too low, by up to about half where that atom is much the lighter. Reactants and products are each at their lowest found, and apart, from runs that aren't among those timed here. Atoms count as bonded within 1.22 times the sum of their covalent radii plus 0.1 Å, and hollows of different stacking aren't told apart.", "search": "The learned potential PET-MAD began 18 scans and 40 guesses with the bonds half made, and refined the lowest, which it also tried at 24 other places. Another learned potential climbed from 32 copies of the lowest tops. DFT tried 2 of the lowest paths, and a lower one may exist. Moves between sites and conformers are taken to be faster than the step. One calculator jumped between all these structures, which is the likely cause of any warning on its trajectory's energy.", "known_errors": ["Against 15 barriers of small molecules on Ru, Rh, Ir and NiAl, derived from measurements (three are those of functionals that match molecular beams, one of them RPBE), the mean absolute error was 0.41 eV (46% of the mean size) in rev-vdW-DF2, 0.50 (55%) in r²SCAN+rVV10, 0.35 (39%) in optB88-vdW and 0.16 (18%) in RPBE. On average rev-vdW-DF2 put the 7 from the gas 0.56 eV (77%) too low, the 5 splittings on the surface 0.29 eV (31%) too low and the 3 recombinations 0.28 eV (22%) too high. In rev-vdW-DF2, 29 differences between them of over 0.2 eV (0.87 on average) were 58% off, and 86% had the right sign. So rev-vdW-DF2 missed our pass mark (0.2 eV and 25%, with differences under 50% off and 85% right in sign). RPBE met it. Trends between faces are barely tested. No measured case had a halogen, a precursor or a large ligand, or was on Mo or a silicide.", "A random 162 steps were searched again on PET-MAD alone, about three times as hard and from another seed. In rev-vdW-DF2 its top was over 0.1 eV lower (about 14% of a typical barrier) in 24, and that much higher in 11. Only 10 of the lower ones were converged saddles that lead to the products, and those were at most 0.5 eV lower.", "As a test of the program alone, VASP made r²SCAN+rVV10 single points on the same structures for 1099 steps of smaller fragments without spin. Its barriers differed from our DFT code's by a mean 0.004 eV (0.6% of their mean size), and by at most 0.03."], "outcome": "The top is a saddle that was converged on DFT's forces, with a negative curvature along its mode. DFT relaxations from its two sides gave the structures before and after it. Those could stop at 0.05 eV/Å, so either may be a shelf and no true minimum.", "top_above_the_reactants_eV": {"rev-vdW-DF2": 1.1, "r²SCAN+rVV10": 1.16, "optB88-vdW": 1.03, "RPBE": 1.05, "range": "0.13 eV, 12% of their mean size (0.13 eV without RPBE)"}, "reaction_energy_eV": {"rev-vdW-DF2": -0.12, "r²SCAN+rVV10": -0.19, "optB88-vdW": -0.18, "RPBE": -0.16, "range": "0.07 eV, 43% of their mean size (0.07 eV without RPBE)", "signs": "agree"}, "rates": {"about": "By transition-state theory, at kT/h over the highest in free energy of the top and the two sides, with no tunnelling, diffusion or count of equivalent paths. Where two fragments meet, a constant is per site, and is to be multiplied by both coverages. The adsorbate's atoms vibrate harmonically on a rigid slab, with imaginary modes and those under 50 cm⁻¹ raised to that, which understates the entropy of what is loosely bound.", "°C": [200, 300, 400], "forward": {"rev-vdW-DF2_zero_point_change_to_the_top_eV": -0.11, "rev-vdW-DF2_prefactor_over_the_top_at_300_°C_per_s": "2.0e+13", "log10_rate_constant_per_s": {"rev-vdW-DF2": [2.6, 4.6, 6.0], "r²SCAN+rVV10": [2.0, 4.1, 5.5], "optB88-vdW": [3.4, 5.2, 6.5], "RPBE": [3.3, 5.1, 6.4], "range": [1.4, 1.1, 1.0], "range_without_RPBE": [1.4, 1.1, 1.0]}}, "backward": {"rev-vdW-DF2_zero_point_change_to_the_top_eV": -0.03, "rev-vdW-DF2_prefactor_over_the_top_at_300_°C_per_s": "1.2e+13", "log10_rate_constant_per_s": {"rev-vdW-DF2": [0.3, 2.6, 4.2], "r²SCAN+rVV10": [-1.1, 1.4, 3.2], "optB88-vdW": [0.4, 2.7, 4.3], "RPBE": [0.5, 2.8, 4.3], "range": [1.6, 1.4, 1.1], "range_without_RPBE": [1.5, 1.3, 1.1]}}}, "in_rev-vdW-DF2": {"apart": {"CHNH2*": "C to 1 Si and 2 Ti; N to 1 Ti", "CH*": "C to 1 Si and 2 Ti", "NH2*": "N to 1 Si and 1 Ti"}, "along_the_path": {"before": {"eV_against_the_top_on_the_structures_mesh": -1.1, "parting_C1–N3_Å": 1.45, "bonded": "C to 1 Si and 2 Ti; N to 1 Ti"}, "top": {"eV_against_the_top_on_the_structures_mesh": 0.0, "parting_C1–N3_Å": 2.16, "bonded": "C to 1 Si and 2 Ti; N to 1 Ti"}, "after": {"eV_against_the_top_on_the_structures_mesh": -0.43, "parting_C1–N3_Å": 2.74, "bonded": "C to 1 Si and 2 Ti; N to 1 Ti"}}, "at_the_top": {"bonds_to_the_slab_Å": {"C1–Si(s)": [1.88], "C1–Ti(s)": [2.09, 2.41], "N3–Ti(s)": [1.97]}, "own_bonds_Å": {"C1–H2": 1.09, "N3–H4": 1.02, "N3–H5": 1.02}, "bader_charge_e": -1.41, "bader_charges_e": {"C1": -1.17, "H2": 0.06, "N3": -1.05, "H4": 0.37, "H5": 0.37}, "work_function_eV": {"clean": 4.59, "with_it": 4.01}, "d_band_centre_of_the_bonded_atoms_when_clean_eV": 1.05, "largest_move_of_a_slab_atom_Å": 0.26, "wavenumbers_cm-1": "329i 129 212 378 440 489 504 576 651 667 858 1464 3054 3387 3491", "structure_Å": "C1 0.00 0.00 0.91; H2 0.33 -0.11 1.95; N3 -1.98 0.04 1.78; H4 -2.06 -0.85 2.28; H5 -1.85 0.80 2.44; Ti(s) 0.62 -1.07 -0.78; Ti(s) -2.14 0.17 -0.18; Si(s) 0.02 1.68 0.08"}}, "run_times": ["a search for a fragment's poses with the learned potential PET-MAD (69 atoms): 128 s on 16 vCPUs (AMD EPYC).", "a search for a step's saddles with the learned potential PET-MAD (69 atoms): 1,598 s on 16 vCPUs (Intel Xeon).", "rev-vdW-DF2 search for a saddle and its ends in our DFT code, with the learned potential PET-MAD choosing the steps (69 atoms): 807 s on 16 vCPUs (Intel Xeon).", "rev-vdW-DF2 relaxation of a slab in our DFT code (64 atoms): 52 s on 16 vCPUs (Intel Xeon).", "rev-vdW-DF2 single point on a slab in our DFT code, with a search for lower electronic states, 3 runs (64 to 69 atoms): 60 to 564 s each on 16 vCPUs (AMD EPYC, Intel Xeon).", "r²SCAN+rVV10 single point on a slab in our DFT code, with a search for lower electronic states, 2 runs (64 to 69 atoms): 333 to 346 s each on 16 vCPUs (Intel Xeon).", "optB88-vdW single point on a slab in our DFT code, with a search for lower electronic states, 2 runs (64 to 69 atoms): 53 to 72 s each on 16 vCPUs (Intel Xeon).", "RPBE single point on a slab in our DFT code, with a search for lower electronic states, 2 runs (64 to 69 atoms): 32 to 51 s each on 16 vCPUs (Intel Xeon).", "searches for saddles and their ends with a learned potential, and not DFT (69 atoms): 19 s on one shared H100.", "rev-vdW-DF2 force constants of an adsorbate by finite differences in our DFT code (69 atoms): 335 s on 16 vCPUs (AMD EPYC)."]}